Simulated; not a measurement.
{"material": "amorphous Al₆₉Si₂₆B₅ oxide", "family": "silicate glasses and oxynitrides", "design": {"base": "Al", "second": "B", "second_percent": 5, "third": "Si", "third_percent": 26, "fourth": null, "fourth_percent": 0, "nitrogen": 0}, "nominal_atomic_percent": {"Al": 26.24, "B": 1.9, "O": 61.98, "Si": 9.89}, "method": "One cell of this glass, which learned potentials quenched from the melt and DFT then relaxed. One cell's values scatter about the glass's. Springs kept the hot anions from pairing. So fast a quench leaves more disorder than a real glass has, and the composition may really crystallise or unmix. VASP then calculated the cells in r²SCAN+rVV10 at one k-point, without spin. A cell counts as relaxed if no force is over 0.15 eV/Å. A learned potential proposes how the ions follow a strain or a field, and directions in which it slides are pinned. That can leave one cell's modulus a fifth too high. The moduli are Voigt's averages, an upper bound. Neighbours are counted within 1.32 times the cation's usual distance to its three nearest anions, and their means are over the cations. The mean bond length averages each kind of bond's median. The formation energy is from the elements' crystals and molecules, whose runs had their own cutoff and k-meshes, with no correction. The electrons' responses are plain r²SCAN's. The spectrum is of independent electrons on a finer mesh, with the empty bands raised by HSE06's shift. Tauc's line is fitted where α is 30,000 to 200,000 per cm, and no gap is given where it ends well below the cells' lowest transitions. The index is at 633 nm, from ε∞ in a finite field, with that spectrum's dispersion.", "check_against_measurements": {"summary": "Against measurements on dense films and bulk glasses of oxides and oxynitrides, this method's mean error, and its root-mean-square error in a change, were: density 1% low and 5% (45 cases); Young's modulus 18% low and 21% (29 cases); index 1% high and 3% (34 cases); dielectric constant κ 3% low and 37% (76 cases); Tauc gap 13% low and 23% (31 cases, and 1 with no value). Over amorphous materials of all sorts, they were 1% high and 2% for 50 bond lengths, and 1% high and 13% for 53 coordination numbers. No formation energy or thermal conductivity was compared.", "properties": {"density": {"bar": "met", "least_change_taken_as_resolved": "12%"}, "Young's modulus": {"bar": "missed, with an error in a change of 21% (23% among films), against a bar of 11% and 64% for predicting no change", "least_change_taken_as_resolved": "26%"}, "refractive index": {"bar": "missed, with an error in a change of 4.1% among films, against a bar of 3.5% and 19% for predicting no change", "least_change_taken_as_resolved": "7%"}, "dielectric constant κ": {"bar": "missed, with an error in a change of 37% (45% among films), against a bar of 15% and 90% for predicting no change", "least_change_taken_as_resolved": "45%"}, "Tauc gap": {"bar": "missed, with an error in a change of 23%, against a bar of 9% and 39% for predicting no change", "least_change_taken_as_resolved": "26%"}, "mean bond length": {"bar": "missed, with an error in a change of 2.7% among films, against a bar of 2% and 22% for predicting no change", "least_change_taken_as_resolved": "4%"}, "mean coordination number": {"bar": "missed, with an error in a change of 13% (15% among films), against a bar of 10% and 69% for predicting no change", "least_change_taken_as_resolved": "17%"}}}, "atoms_in_the_cell": {"Al": 26, "B": 2, "O": 62, "Si": 10}, "density_g_per_cm3": 3.027, "youngs_modulus_gpa": 135.974, "mean_coordination": 4.421, "mean_bond_length_angstrom": 1.76, "formation_energy_ev_per_atom": -3.086, "static_dielectric_constant": 7.177, "refractive_index": 1.643, "tauc_gap_ev": 5.97, "bulk_modulus_gpa": 107.941, "shear_modulus_gpa": 52.701, "electronic_dielectric_constant": 2.663, "hse06_gap_between_levels_at_gamma_ev": 5.824, "failures": [], "structure_from_the_learned_potential": {"cubic_cell_side_angstrom": 10.314, "positions_angstrom": {"Al": [[5.721, 5.627, 4.376], [4.883, 9.469, 3.433], [7.199, 0.044, 5.03], [7.749, 4.199, 9.593], [1.31, 8.398, 6.527], [0.335, 6.14, 2.961], [2.902, 1.547, 2.911], [6.009, 6.459, 0.757], [0.156, 2.967, 3.863], [9.24, 8.661, 8.381], [6.938, 4.169, 2.168], [2.507, 4.286, 4.136], [7.291, 6.897, 6.353], [2.293, 8.806, 3.103], [3.428, 2.559, 6.66], [5.342, 9.815, 6.819], [3.426, 6.323, 9.732], [9.61, 5.822, 7.511], [9.567, 0.493, 1.509], [7.847, 0.892, 8.12], [0.118, 2.709, 6.889], [7.613, 7.185, 2.998], [5.095, 5.166, 7.917], [0.786, 0.688, 8.404], [6.187, 8.291, 8.879], [1.943, 5.218, 7.168]], "B": [[1.929, 4.554, 1.031], [7.129, 4.409, 6.738]], "O": [[6.626, 4.797, 0.471], [6.192, 8.073, 7.108], [4.63, 1.808, 10.196], [0.324, 9.449, 7.602], [0.876, 3.699, 1.186], [4.455, 1.131, 7.45], [1.919, 2.596, 3.86], [9.888, 7.969, 9.798], [5.844, 5.421, 6.262], [2.75, 7.862, 9.403], [1.885, 7.029, 3.055], [8.738, 4.361, 2.32], [2.101, 9.049, 1.365], [6.736, 2.018, 8.84], [5.4, 0.162, 1.804], [6.98, 3.147, 6.198], [0.276, 0.398, 10.311], [4.009, 7.968, 3.122], [8.77, 7.421, 7.251], [2.219, 1.323, 1.346], [1.012, 8.775, 4.788], [8.919, 3.088, 10.255], [4.442, 3.428, 8.05], [8.955, 5.627, 9.329], [0.672, 4.743, 3.977], [2.596, 4.1, 5.963], [6.309, 4.001, 3.89], [0.373, 4.359, 7.53], [3.232, 10.269, 3.594], [1.704, 1.891, 7.323], [6.995, 6.899, 4.645], [9.523, 1.526, 7.965], [5.508, 9.643, 5.044], [6.152, 8.373, 0.373], [4.174, 6.461, 1.122], [2.617, 4.857, 2.234], [4.825, 9.395, 8.613], [3.41, 5.756, 7.965], [6.692, 2.531, 1.538], [6.844, 1.47, 4.149], [8.032, 6.998, 1.188], [3.939, 5.567, 4.01], [7.767, 9.515, 8.794], [2.343, 5.005, 10.166], [9.752, 2.073, 2.346], [2.92, 8.989, 6.964], [4.542, 2.537, 5.249], [2.39, 0.053, 9.247], [4.318, 2.427, 2.495], [0.944, 6.688, 6.899], [9.801, 2.486, 5.328], [10.234, 9.752, 2.738], [6.747, 8.788, 2.86], [8.258, 5.23, 6.44], [7.989, 0.024, 1.058], [8.666, 9.46, 4.913], [6.943, 0.389, 6.718], [6.273, 6.0, 2.565], [6.817, 4.516, 8.148], [0.157, 6.142, 1.251], [5.414, 6.534, 9.233], [9.412, 7.353, 3.55]], "Si": [[1.829, 0.04, 0.532], [9.623, 3.401, 1.328], [5.132, 2.054, 8.671], [5.288, 1.836, 1.386], [3.421, 6.413, 2.619], [6.707, 9.509, 1.397], [9.854, 8.902, 4.04], [3.226, 9.085, 8.557], [9.358, 6.694, 0.265], [6.113, 2.694, 4.884]]}}, "structure_relaxed_by_dft": {"cubic_cell_side_angstrom": 10.307, "positions_angstrom": {"Al": [[5.716, 5.627, 4.368], [4.882, 9.453, 3.435], [7.189, 0.038, 5.035], [7.739, 4.207, 9.584], [1.322, 8.405, 6.519], [0.331, 6.128, 2.961], [2.906, 1.543, 2.919], [5.997, 6.454, 0.756], [0.154, 2.955, 3.873], [9.242, 8.666, 8.375], [6.931, 4.17, 2.166], [2.503, 4.278, 4.134], [7.291, 6.904, 6.347], [2.291, 8.795, 3.109], [3.417, 2.552, 6.658], [5.329, 9.807, 6.821], [3.435, 6.316, 9.717], [9.605, 5.826, 7.499], [9.554, 0.505, 1.505], [7.844, 0.894, 8.118], [0.122, 2.708, 6.895], [7.611, 7.178, 2.994], [5.09, 5.164, 7.901], [0.793, 0.697, 8.406], [6.193, 8.285, 8.875], [1.941, 5.218, 7.158]], "B": [[1.94, 4.537, 1.021], [7.112, 4.412, 6.723]], "O": [[6.614, 4.794, 0.471], [6.183, 8.065, 7.105], [4.623, 1.804, 10.196], [0.337, 9.449, 7.597], [0.88, 3.687, 1.168], [4.445, 1.127, 7.445], [1.912, 2.587, 3.86], [9.889, 7.974, 9.793], [5.841, 5.406, 6.247], [2.754, 7.857, 9.4], [1.88, 7.021, 3.056], [8.73, 4.373, 2.309], [2.096, 9.036, 1.371], [6.728, 2.01, 8.838], [5.39, 0.16, 1.804], [6.969, 3.144, 6.185], [0.275, 0.407, 0.0], [4.008, 7.954, 3.128], [8.768, 7.428, 7.245], [2.221, 1.319, 1.356], [1.017, 8.772, 4.778], [8.906, 3.094, 10.242], [4.434, 3.429, 8.046], [8.944, 5.636, 9.319], [0.667, 4.73, 3.971], [2.59, 4.098, 5.956], [6.296, 3.998, 3.88], [0.372, 4.363, 7.528], [3.233, 10.257, 3.591], [1.706, 1.892, 7.321], [6.993, 6.892, 4.64], [9.519, 1.528, 7.968], [5.499, 9.631, 5.048], [6.15, 8.361, 0.374], [4.17, 6.459, 1.119], [2.614, 4.848, 2.235], [4.833, 9.396, 8.624], [3.41, 5.758, 7.947], [6.693, 2.527, 1.549], [6.835, 1.458, 4.14], [8.031, 6.995, 1.189], [3.937, 5.556, 4.009], [7.763, 9.506, 8.791], [2.367, 4.988, 10.149], [9.745, 2.081, 2.35], [2.937, 8.988, 6.959], [4.53, 2.527, 5.244], [2.391, 0.054, 9.245], [4.314, 2.435, 2.498], [0.95, 6.693, 6.886], [9.796, 2.472, 5.339], [10.207, 9.744, 2.727], [6.742, 8.781, 2.862], [8.251, 5.236, 6.435], [7.977, 0.032, 1.05], [8.661, 9.455, 4.921], [6.934, 0.388, 6.72], [6.269, 5.995, 2.56], [6.807, 4.512, 8.142], [0.167, 6.132, 1.248], [5.409, 6.529, 9.225], [9.406, 7.345, 3.546]], "Si": [[1.828, 0.038, 0.538], [9.619, 3.407, 1.321], [5.121, 2.051, 8.667], [5.284, 1.836, 1.392], [3.418, 6.405, 2.617], [6.701, 9.503, 1.397], [9.845, 8.897, 4.035], [3.234, 9.085, 8.56], [9.36, 6.696, 0.265], [6.102, 2.687, 4.872]]}}, "run_times": ["melt and quench on the learned potential PET-MAD-S 1.6 (with VASP's single points, to correct its pressure), 6 runs (97 to 100 atoms): 6,374 to 7,388 s each on 4 vCPUs (AMD EPYC).", "r²SCAN+rVV10 relaxation in VASP, 6 runs (97 to 100 atoms): 262 to 506 s each on 16 vCPUs (AMD EPYC).", "r²SCAN response to a field in VASP, 4 runs (97 to 100 atoms): 882 to 935 s each on 16 vCPUs (AMD EPYC).", "r²SCAN+rVV10 force constants in VASP, 4 runs (97 to 100 atoms): 453 to 710 s each on 16 vCPUs (AMD EPYC).", "r²SCAN+rVV10 elastic constants in VASP, 5 runs (97 to 100 atoms): 569 to 1,388 s each on 16 vCPUs (AMD EPYC).", "HSE06 levels in VASP, 4 runs (97 to 100 atoms): 66 to 125 s each on 16 vCPUs (AMD EPYC, Intel Xeon).", "r²SCAN optical spectrum in VASP, 4 runs (97 to 100 atoms): 337 to 687 s each on 16 vCPUs (AMD EPYC).", "r²SCAN+rVV10 elastic constants in VASP, with no result: 743 s on 16 vCPUs (AMD EPYC)."]}